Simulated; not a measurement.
{"formula": "HfFeGe", "space_group": "I4/mmm", "property": "magnetic ground state among collinear orders", "method": {"name": "r²SCAN", "program": "dft", "known_error": "On metals of V to Ni other than oxides and halides in our tests, it told rightly whether a magnet has a net moment or is an antiferromagnet in 82 of 96, made strong magnets' net moments 14% too large on average, and gave moments to 13 of 22 that have no magnetic order. Its competing phases and elements may have used any of our builds. Put on one zero, their energies agreed within 0.13 meV per atom in nine of ten, but about one magnetic run in fifty ended in another state."}, "notes": ["The moments are spins alone, and a site's is that within a sphere whose radius is about 0.4 of its atom's shortest bond.", "The values with spin–orbit coupling rest on a further run, with no atom moved and the spins started along c. All the others leave it out.", "Moments that are too large can reverse the polarisation's sign, as they do in iron.", "r²SCAN puts the magnetic metals Cr, Fe and Co too low in energy beside many of their compounds, so one that has been made can seem unstable, most of all where that element is among its competing phases.", "In our tests r²SCAN made most magnetic metals' net moments too large, a few by over half. A weak moment can be several times too large, and even a large one may not be real."], "caution": "Some of these results are doubtful; see the notes after them.", "structure": {"cell": {"a": 3.734, "c": 13.752}, "sites": [["Hf", "4e", 0, 0, 0.1716], ["Fe", "4c", 0, 0.5, 0], ["Ge", "4e", 0, 0, 0.3737]], "relaxed_in": "r²SCAN", "starting_structure": "a calculated one from the Alexandria database"}, "values": {"magnetic_order": "ferromagnetic", "kind_of_order_is_decided_in_this_method": true, "net_moment_μB_per_formula_unit": 2.57, "magnetisation_T": 0.62, "site_moments_μB": {"Hf": -0.05, "Fe": 2.77}, "spin_polarisation_at_fermi_level_percent": -4, "with_spin_orbit": {"sizes_of_spin_moments_μB": {"Fe": 2.77}, "net_spin_moment_μB_per_formula_unit": 2.6}, "without_it_on_the_same_k_points": {"sizes_of_spin_moments_μB": {"Fe": 2.78}, "net_spin_moment_μB_per_formula_unit": 2.61}, "list_of_orders": [{"order": "parallel spins", "energy_meV_per_magnetic_atom": 0}, {"order": "spins opposed in none of the Fe–Fe pairs at 2.64 Å and all at 6.88 Å", "energy_meV_per_magnetic_atom": 7.8}, {"order": "spins opposed in 1/4 of the Fe–Fe pairs at 2.64 Å and none at 6.88 Å", "energy_meV_per_magnetic_atom": 93}, {"order": "spins opposed in half of the Fe–Fe pairs at 2.64 Å and half at 6.88 Å", "energy_meV_per_magnetic_atom": 169}, {"order": "spins opposed in all of the Fe–Fe pairs at 2.64 Å and all at 6.88 Å", "energy_meV_per_magnetic_atom": 296}]}, "ground_state": {"method": "r²SCAN", "program": "dft", "energy_above_hull_meV_per_atom": 9}, "notes_on_the_results": {"notes": ["By their coarse meshes of k-points, the list's energies can be several meV off.", "The polarisation is averaged over about 0.1 eV, and is negative since it favours the minority spin.", "The crystal lies 9 meV per atom above another structure of this formula, one from our own calculations in space group Pnma.", "This is the lowest state found from ten collinear starts. The list's distances and energies, per Fe, are from rougher runs with fewer k-points, on the structure relaxed from parallel spins. With the two compared states relaxed and with the full k-points, the best other state lies 8.7 meV per Fe higher. The list leaves out further states, from +200 up."]}}